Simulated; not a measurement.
{"formula": "SrMgSi", "space_group": "Pnma", "property": "point defect", "of": {"defect": "interstitial Si"}, "method": {"name": "HSE06 supercell at one k-point, with the atoms held where r²SCAN left them after a search in PBEsol, and corrected for its size", "program": "VASP 6.6.1, with our DFT code for the band gap and the permittivities, our DFT code for the step to the valence-band top, and pydefect 0.10.1 for the correction", "known_error": "This sort of defect wasn't checked systematically, but donors' levels deeper than 0.1 eV were 0.3 eV from measured ones on average, and anion vacancies' 0.5 eV. Any check of this hybrid's levels against measurement, here or in the notes, used r²SCAN's step from the supercell's highest filled level to the valence-band top. None was repeated with the hybrid's own step, which is used here. That step is calculated in our DFT code, and is taken to be the same in VASP."}, "notes": ["Charges from +4 to 0 were calculated, in a supercell of 48 atoms whose images lie 11.5 Å apart. There, at one mean-value k-point, away from Γ, VASP relaxed 20 defect structures with PBEsol, and then, with r²SCAN, the best at each charge that the defect held. A relaxation stops, often at its first step in the second functional, once it is predicted to gain under 4 meV more in the first or 8 meV in the second, and that gain is counted. One that runs out of steps may have up to 50 meV left. The size correction (after Kumagai and Oba) uses a static permittivity of 24 to 30 by axis, from our DFT code's perturbation theory with r²SCAN. That functional gives this crystal a direct gap of only 0.27 eV, so the permittivity is a rough one, from a coarse k-mesh that avoids the points of high symmetry.", "Each charge's spin was chosen at a k-point that splits degenerate levels, and in PBEsol unless another came close there, so a higher one may be the true one. Only its likeliest places were calculated, so a lower one may have been missed. Only the nearest neighbours are listed, so longer bonds may be left out.", "The remaining notes are on the crystal's structure and ground state.", "A real form can lie above another if it is made at high pressure or temperature. DFT can also misrank two forms, as r²SCAN puts rutile above anatase, and hcp Co above bcc."], "caution": "Some of these results are doubtful; see the notes after them.", "structure": {"cell": {"a": 7.82, "b": 4.597, "c": 8.476}, "sites": [["Sr", "4c", 0.0139, 0.25, 0.1843], ["Mg", "4c", 0.1427, 0.25, 0.5646], ["Si", "4c", 0.2824, 0.25, 0.8923]], "relaxed_in": "r²SCAN", "starting_structure": "a calculated one from the Materials Project"}, "values": {"host_band_gap_eV": 0.35, "stable_charges": [2, 0], "further_charges_may_be_stable": true, "transition_levels": [{"charges": "+2/0", "above_valence_band_eV": 0.13, "below_conduction_band_eV": 0.22}]}, "ground_state": {"method": "r²SCAN", "program": "our DFT code", "energy_above_hull_meV_per_atom": 12, "magnetic_order": "none"}, "notes_on_the_results": {"notes": ["VASP then ran HSE06 on three of the defect's structures and on the perfect cell, with the atoms held. Those are the states that were stable in r²SCAN or might become so, and the hybrid hasn't tested any other charge. The valence-band top is the perfect cell's highest level, moved by HSE06's own step from its k-point to the true top, and the gap of 0.4 eV is HSE06's by our DFT code. The step from the perfect cell's highest filled level to the valence-band top is 0.34 eV, by two HSE06 runs in our DFT code on r²SCAN's structures: the perfect supercell at its one k-point, and the crystal's own cell on a k-mesh. Having only one k-point shifts that level, usually downwards through the exact exchange, and counting the step from it cancels that error.", "As the Fermi level rises through the gap, the defect's charge goes from +2 to 0. (+2/0) lies 0.13 eV above the valence-band top and 0.22 eV below the conduction-band bottom. It takes more than one electron at once (negative U), and there the charge +1 lies 0.12 eV higher. No negative state was found to be stable in the gap.", "Counting from the valence-band top, the study from r²SCAN's energies, in the same gap, has (+2/0) at 0.10 eV.", "At a charge of +2, it has 3 Si at 2.36 to 2.54 Å and 3 Mg at 2.49 to 2.79 Å, and one Mg atom has moved 1.4 Å away from it. At a charge of 0, with two unpaired electrons and 33% of the atoms' spin on one Si, it has 1 Si at 2.21 Å and 1 Mg at 2.50 Å, and one Si atom has moved 0.8 Å away from it.", "No run was made at a negative charge, since the search stops where PBEsol shows no level of the defect's own for more electrons, so such a state isn't ruled out. That near the valence-band top, and at so high a charge, (+2/0) may not lie in the gap at all, given the error of the correction for the cell's size.", "In r²SCAN another spin lay about as low at a charge of 0. The hybrid wasn't run with that spin, so such a charge may be more stable than it seems here.", "The remaining notes are on the crystal's structure and ground state.", "The crystal lies 12 meV per atom above another structure of this formula, one built by analogy with a form of BaMgSi, in space group P4/nmm.", "In r²SCAN, a gap as narrow as this crystal's is often half the real one, or less."]}, "run_times": {"this_property": ["Our DFT code, r²SCAN single point (12 atoms, 45 k-points): 5 s on 4 vCPUs (AMD EPYC).", "Our DFT code, HSE06 single point with band energies, 2 runs (12 atoms, 54 k-points, bands at 4 k-points): 80 to 91 s each on 16 vCPUs (Intel Xeon).", "Our DFT code, r²SCAN single point with band energies (12 atoms, 72 k-points, bands at 4 k-points): 7 s on 4 vCPUs (AMD EPYC).", "Our DFT code, r²SCAN DFPT permittivity and Born charges with their ground state (12 atoms, 45 k-points): 98 s on 16 vCPUs (Intel Xeon).", "Our DFT code, r²SCAN DFPT Γ-point phonons with their ground state (12 atoms, 45 k-points): 7.0 min on 16 vCPUs (Intel Xeon).", "pydefect, finite-size charge corrections, 17 runs: 2 to 3 s each on 4 vCPUs, summing to 39 s.", "Our DFT code, HSE06 single point of the perfect supercell for the step to the valence-band top (48 atoms, 1 k-point): 13 s on 16 vCPUs (Intel Xeon).", "Our DFT code, HSE06 single point with band edges for the step to the valence-band top (12 atoms, 72 k-points): 17 s on 16 vCPUs (Intel Xeon).", "Its runs, timed or not, include those on the perfect crystal, and the semilocal search for the defect's structures."]}}